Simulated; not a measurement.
{"formula": "In2TeSe4", "space_group": "I4/m", "property": "point defect", "of": {"defect": "Se vacancy"}, "method": {"name": "r²SCAN+rVV10 supercell at one k-point, searched from several starting structures in PBEsol, corrected for its size, and set against HSE06's band edges", "program": "VASP 6.6.1, with our DFT code for the band edges and the permittivity, and pydefect 0.10.1 for the correction", "known_error": "Seven anion vacancies' levels were 0.6 eV from measured ones on average; formation energies were 0.5 eV off for Schottky and Frenkel pairs, nearly all in halides, and a like calculation of neutral oxygen vacancies was 0.8 eV off."}, "notes": ["Charges from +2 to −2 were calculated, in a supercell of 56 atoms whose images lie 12.8 Å apart. There, at one mean-value k-point, away from Γ, VASP relaxed 13 defect structures with PBEsol, and then, with r²SCAN+rVV10, the best at each charge that the defect held. A relaxation stops, often at its first step in the second functional, once it is predicted to gain under 4 meV more in the first or 8 meV in the second, and that gain is counted. One that runs out of steps may have up to 50 meV left. The size correction (after Kumagai and Oba) uses a static permittivity of 10 to 23 by axis.", "Only the nearest neighbours are listed, so longer bonds may be left out.", "The remaining notes are on the crystal's structure and ground state.", "The gap in r²SCAN+rVV10 is typically 20 to 30% too narrow, by our tests."], "structure": {"cell": {"a": 7.566, "c": 6.965}, "sites": [["In", "4d", 0, 0.5, 0.25], ["Te", "2a", 0, 0, 0], ["Se", "8h", 0.1891, 0.3236, 0]], "relaxed_in": "r²SCAN+rVV10", "starting_structure": "a calculated one from the Alexandria database"}, "values": {"host_band_gap_eV": 2.05, "stable_charges": [2, 0, -2], "further_charges_may_be_stable": true, "transition_levels": [{"charges": "+2/0", "above_valence_band_eV": 0.52, "below_conduction_band_eV": 1.53}, {"charges": "0/-2", "above_valence_band_eV": 1.71, "below_conduction_band_eV": 0.34}], "formation_energy_with_fermi_level_at_valence_band_top_eV": {"+2": 0.65, "+1": 1.85, "0": 1.69, "-1": 3.45, "-2": 5.11}, "formation_energy_with_fermi_level_in_mid_gap_eV": 1.69, "growth_for_these_energies": {"favours_the_defect": "most", "chemical_potentials_from_elements_at_0_K_eV": {"Se": -0.04}, "in_equilibrium_with": ["solid Te₂Se from our own calculations", "solid In₂Se₃ (structure by analogy)"]}, "opposite_growth": {"chemical_potentials_from_elements_at_0_K_eV": {"Se": 0.0}, "in_equilibrium_with": ["elemental Se"], "adds_to_formation_energy_eV": 0.04}, "capture_of_a_carrier": {"charge_before": -2, "captures": "hole", "zero_phonon_line_eV": 1.66, "relaxation_energy_eV": 0.54, "mean_phonon_energy_meV": 10, "huang_rhys_factor": 55.3, "classical_barrier_to_nonradiative_capture_eV": 0.58, "emission_peak_if_radiative_eV": 1.12, "emission_width_at_300_K_eV": 0.39}}, "ground_state": {"method": "r²SCAN+rVV10", "program": "our DFT code", "energy_above_hull_meV_per_atom": 0, "magnetic_order": "none"}, "notes_on_the_results": {"notes": ["Aligned by the mean electrostatic potential, HSE06's valence-band top lies 0.28 eV below r²SCAN+rVV10's, and its conduction-band bottom 0.16 eV above r²SCAN+rVV10's, whose gap is 1.61 eV with the supercell's settings. These values leave out spin–orbit coupling, which hardly changes the ground state's gap. Unless it is said below, a deep level stays put while those edges move, so its depth changes by that edge's shift.", "The level (+2/0) takes more than one electron at once (negative U), and there the charge +1 lies 0.69 eV higher. The level (0/−2) takes more than one electron at once, but there the charge −1 lies 0.05 eV higher, so near that a negative U isn't shown.", "At a charge of +2, one In atom nearby moves 1.0 Å away from the site, and then has 4 Se at 2.53 to 2.86 Å, while one other In atom moves 1.0 Å away from the site. At a charge of 0, one Te atom nearby moves 1.1 Å towards the site, and then has 2 Se at 2.79 to 3.02 Å and 2 In at 2.96 Å. At a charge of −2, its 2 nearest In (at first 2.62 Å away) move by 0.1 to 0.7 Å inwards, and its nearest Te (at first 2.84 Å away) moves about 0.4 Å inwards.", "At a charge of −2 the defect can capture a hole from the valence-band top, which frees 1.66 eV. The atoms then move, by 9.4 amu^½ Å in mass-weighted distance, and give 0.54 eV to phonons, so the emission peaks at 1.12 eV. Of that relaxation, 0.09 eV is the correction for the cell's size, mostly for the ions' polarisation beyond it. The motion and its forces are only those within the cell. By the forces that set off that motion, the phonons' mean energy is 10 meV, and so the Huang–Rhys factor is 55. That makes the band 0.17 eV wide at half its height in the cold, and 0.39 eV at 300 K. The two states' parabolas cross 0.58 eV up, which is the classical barrier to capture without light. Any error in HSE06's gap passes into these energies. This capture is at the level (−1/−2), 1.66 eV above the valence-band top and 0.40 eV below the conduction-band bottom. That isn't among the levels above, since the state at a charge of −1 misses being stable by 0.05 eV where it comes nearest. In that state, with one unpaired electron and 54% of the atoms' spin on one In and one Te, its 2 nearest In (at first 2.62 Å away) move by 0.2 to 0.4 Å inwards, and its nearest Te (at first 2.84 Å away) moves about 0.6 Å inwards. Stiff modes rule the phonons' mean energy, so the Huang–Rhys factor is a lower bound. The hole is taken from its band's edge, though by this method it first traps itself in this crystal, by perhaps 0.20 eV, which would lower the zero-phonon line by as much. In our tests in GaN, this method's emission peaks were 0.15 to 0.9 eV too low."]}, "run_times": {"this_property": ["Our DFT code, r²SCAN single point, 2 runs (7 atoms): 5 s (45 k-points) and 33 s (192 k-points) on 4 vCPUs (Intel Xeon Platinum 8488C).", "Our DFT code, r²SCAN single point with band energies, 5 runs (7 atoms): from 5 s (45 k-points, bands at 43 k-points) to 15 s (45 k-points, bands at 57 k-points) on 4 vCPUs, summing to 53 s.", "Our DFT code, HSE06 single point with band energies (7 atoms, 45 k-points, bands at 7 k-points): 72 s on 16 vCPUs (Intel Xeon).", "Our DFT code, r²SCAN DFPT Γ-point phonons, permittivity and Born charges with their ground state (7 atoms, 72 k-points, 6×6×6 k-mesh for the density and further k-points of its own for the field's response): 3.3 min on 4 vCPUs (Intel Xeon Platinum 8375C).", "pydefect, finite-size charge corrections, 16 runs: 2 to 3 s each on 4 vCPUs, summing to 37 s.", "Its runs, timed or not, include those on the perfect crystal, and any on an element, but not those behind its hull of competing phases."]}}